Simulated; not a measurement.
{"formula": "KSrMnO4", "space_group": "P2_12_12_1", "property": "magnetic ordering temperature, exchange couplings and magnons", "method": {"name": "r²SCAN+U (U = 1.7 eV on Mn) fit to collinear orders' energies, with a classical Monte Carlo", "program": "The DFT code and UppASD 6.0.2", "known_error": "On oxides and fluorides with a U it was mostly too low, and came within a quarter of the measured ordering temperature for 7 of 9 in our first test but only 1 of 11 in a second, where it gave 0.1 to 2 times the measured one, and it was far too high for a ferromagnetic iodide."}, "notes": ["These values belong to the calculated collinear order, which may well not be the real one, and another order would have others.", "The couplings are from the energies of collinear orders, with the relaxed crystal held. 24 runs were made, in cells of up to 56 atoms. The k-meshes have 12 to 24 points.", "The model leaves out anisotropy, which can hold a collinear order against a small gain.", "The Curie–Weiss temperature is much rougher than an ordering temperature, and can have the wrong sign where couplings compete.", "A coupling's neighbours are the number of such pairs that an atom of its first site has, on average.", "With the same couplings, quantum spins S would have mean-field and Curie–Weiss temperatures (S + 1)/S times as large as these classical ones.", "With a U the couplings and magnons may still be too strong. Classical spins order too low, which can hide that in the temperature.", "The remaining notes are on the crystal's structure and ground state.", "In our tests on oxides, the gap in r²SCAN with a U missed measured ones by 0.5 eV on average, and was about as often too wide as too narrow.", "r²SCAN+U can choose the wrong magnetic order, or give one to a crystal that really has none."], "caution": "The crystal's structure or ground state is in some doubt; see the notes after the results.", "structure": {"cell": {"a": 5.767, "b": 7.433, "c": 9.867}, "sites": [["K", "4a", 0.0132, 0.0934, 0.0793], ["Sr", "4a", 0.0203, 0.2512, 0.6965], ["Mn", "4a", 0.0147, 0.5244, 0.0836], ["O", "4a", 0.0074, 0.4335, 0.9261], ["O", "4a", 0.0687, 0.7455, 0.0657], ["O", "4a", 0.2353, 0.9823, 0.3328], ["O", "4a", 0.245, 0.4432, 0.1702]], "relaxed_in": "r²SCAN+U (U = 1.7 eV on Mn)", "starting_structure": "a calculated one from the Open Quantum Materials Database"}, "values": {"curie_temperature_K": null, "mean_field_temperature_K": null, "curie_weiss_temperature_K": 3.8, "model_keeps_the_order": false, "magnon_bandwidth_meV": null, "mean_spins_with_what_they_induce_μB": {"Mn": 2.0}, "chief_couplings": [{"pair": "Mn–Mn", "distance_Å": 4.72, "neighbours": 2, "J_meV": -0.21}, {"pair": "Mn–Mn", "distance_Å": 4.96, "neighbours": 2, "J_meV": -0.1}, {"pair": "Mn–Mn", "distance_Å": 5.26, "neighbours": 2, "J_meV": -0.03}, {"pair": "Mn–Mn", "distance_Å": 5.64, "neighbours": 2, "J_meV": 0.2}, {"pair": "Mn–Mn", "distance_Å": 5.77, "neighbours": 2, "J_meV": 0.1}, {"pair": "Mn–Mn", "distance_Å": 5.81, "neighbours": 2, "J_meV": 0.19}, {"pair": "Mn–Mn", "distance_Å": 7.43, "neighbours": 2, "J_meV": 0.0}, {"pair": "Mn–Mn", "distance_Å": 7.48, "neighbours": 2, "J_meV": 0.22}, {"pair": "Mn–Mn", "distance_Å": 7.56, "neighbours": 2, "J_meV": 0.13}, {"pair": "Mn–Mn", "distance_Å": 9.41, "neighbours": 2, "J_meV": 0.0}]}, "ground_state": {"method": "r²SCAN+U", "program": "dft", "energy_above_hull_meV_per_atom": 0, "magnetic_order": "ferromagnetic", "kind_of_order_is_decided_in_this_method": false}, "notes_on_the_results": {"notes": ["They are fitted to E = −Σ J e·e over pairs of unit vectors, so a positive J favours parallel spins. There are 14 couplings, out to 9.4 Å, which take in those of longer bonds. Of the couplings, 4 are too small to tell from none, and taken as none. The fit has no separate term for 2 bonds within that reach, the shortest at 7.74 Å, so their couplings are either missing or taken in by others. The fit misses the energies by 0.00 meV per spin, where those energies span 1.3 meV per spin.", "All of one atom's couplings add up to: Mn +0.98 meV.", "Cooled in UppASD, the model ends in a spiral with a period of about 19 Å, 0.04 meV per spin below this order. That gain is 8.3% of the cooled state's energy. In that state the Mn–Mn pairs at 4.72 Å that are parallel in this order have a mean cosine of −0.18, and the Mn–Mn pairs at 7.48 Å that are parallel in this order have a mean cosine of +0.31.", "In a classical Monte Carlo (UppASD) the cooled state orders at 1.8 K, against 4.1 K in mean field. Since that state isn't the collinear order that was calculated, neither of its temperatures is given as a value.", "The remaining notes are on the crystal's structure and ground state.", "The magnetic order is undecided, since the lowest states are too close to rank with confidence.", "The gap depends on the order: in r²SCAN+U and on the same k-points, another state, with opposed spins and no net moment, has a gap that is 0.16 eV wider."]}, "run_times": {"this_property": ["r²SCAN+U single point, 23 runs (spin-polarised): from 19 s (28 atoms, 24 k-points) to 63 s (56 atoms, 12 k-points) on 16 vCPUs, summing to 13 min.", "r²SCAN+U single point (28 atoms, 24 k-points, spin-polarised): 63 s on 4 vCPUs (Intel Xeon).", "UppASD, classical Heisenberg Monte Carlo temperature scan with the model's ground state (4 spins and 40 couplings per cell, supercells of some thousands of spins): 24 s on 16 vCPUs (AMD EPYC).", "Together these used 3.5 vCPU-hours."]}}